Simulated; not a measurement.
{"formula": "GaF3", "space_group": "R-3c", "property": "point defect", "of": {"defect": "Sn on Ga's site"}, "method": {"name": "r²SCAN supercell at one k-point, searched from several starting structures in PBEsol, relaxed in VASP, given its energies by single points in our DFT code, corrected for its size, and set against HSE06's band edges", "program": "VASP 6.6.1 for the supercells' structures, with our DFT code for their energies, our DFT code for the band edges and the permittivity, and pydefect 0.10.1 for the correction", "known_error": "Twenty donors' levels were 0.15 eV from measured ones on average, but the seven deeper than 0.1 eV were 0.4 off and the worst 1.4; formation energies were 0.5 eV off for Schottky and Frenkel pairs, nearly all in halides, and a like calculation of neutral oxygen vacancies was 0.8 eV off. All those tests but the oxygen vacancies' had VASP's energies for the supercells, and not our DFT code's. The cells weren't relaxed again in our DFT code, which would usually change the energies only slightly. A capture's relaxation and emission peak are more sensitive to that."}, "notes": ["Charges from +1 to −1 were calculated, in a supercell of 64 atoms whose images lie 9.9 Å apart. There, at one mean-value k-point, away from Γ, VASP relaxed nine defect structures with PBEsol, and then, with r²SCAN, the best at each charge that the defect held. A relaxation stops, often at its first step in the second functional, once it is predicted to gain under 4 meV more in the first or 8 meV in the second, and that gain is counted. One that runs out of steps may have up to 50 meV left. The size correction (after Kumagai and Oba) uses a static permittivity of 5.8 to 6.6 by axis.", "The remaining notes are on the crystal's structure and ground state.", "The gap of a halide in r²SCAN is typically 25 to 35% too narrow, by our tests."], "caution": "Some of these results are doubtful; see the notes after them.", "values": {"host_band_gap_eV": 7.75, "stable_charges": [1, 0, -1], "transition_levels": [{"charges": "+1/0", "above_valence_band_eV": 6.5, "below_conduction_band_eV": 1.25}, {"charges": "0/-1", "above_valence_band_eV": 6.58, "below_conduction_band_eV": 1.17}], "formation_energy_with_fermi_level_at_valence_band_top_eV": {"+1": -4.93, "0": 1.56, "-1": 8.14}, "formation_energy_with_fermi_level_in_mid_gap_eV": -1.06, "growth_for_these_energies": {"favours_the_defect": "most", "chemical_potentials_from_elements_at_0_K_eV": {"Sn": -1.58, "Ga": -2.77}, "in_equilibrium_with": ["solid SnF₃ (structure by analogy)"]}, "unpaired_electrons": {"+1": 0, "0": 1, "-1": 0}, "capture_of_a_carrier": {"charge_before": 0, "captures": "hole", "zero_phonon_line_eV": 6.49, "relaxation_energy_eV": 1.87, "mean_phonon_energy_meV": 64, "huang_rhys_factor": 29.1, "classical_barrier_to_nonradiative_capture_eV": 2.86, "emission_peak_if_radiative_eV": 4.63, "emission_width_at_300_K_eV": 0.89}}, "structure": {"cell": {"a": 4.936, "c": 13.1}, "sites": [["Ga", "6b", 0, 0, 0], ["F", "18e", 0.3805, 0, 0.25]], "relaxed_in": "r²SCAN", "starting_structure": "a measured one from the Crystallography Open Database"}, "ground_state": {"method": "r²SCAN", "program": "our DFT code", "energy_above_hull_meV_per_atom": 0, "magnetic_order": "none"}, "notes_on_the_results": {"notes": ["Aligned by the mean electrostatic potential, HSE06's valence-band top lies 1.13 eV below r²SCAN's, and its conduction-band bottom 0.41 eV above r²SCAN's, whose gap is 6.21 eV with the supercell's settings. Unless it is said below, a deep level stays put while those edges move, so its depth changes by that edge's shift.", "The formation energies and levels are from single points in our DFT code with r²SCAN, at the same k-point, on the structures that VASP relaxed: the perfect cell's and the defect's at charges of +1, 0 and −1. The elements' energies are our DFT code's too, as the chemical potentials are. The structures, the spins, the orbitals that decide which states count and the relaxation that follows a capture are VASP's. So are r²SCAN's own gap and band edges above, and the energy by which the perfect crystal traps a carrier, which therefore compares only roughly with the energies here.", "At a charge of +1, it has 6 F at 1.98 Å, where Ga had 6 F at 1.89 Å. At a charge of 0, with one unpaired electron and 49% of the atoms' spin on one Sn, it has 6 F at 2.11 Å, where Ga had 6 F at 1.89 Å. At a charge of −1, it has 6 F at 2.26 to 2.30 Å, where Ga had 6 F at 1.89 Å.", "At a charge of 0 the defect can capture a hole from the valence-band top, which frees 6.49 eV. The atoms then move, by 1.8 amu^½ Å in mass-weighted distance, and give 1.87 eV to phonons, so the emission peaks at 4.63 eV. Of that relaxation, 0.59 eV is the correction for the cell's size, mostly for the ions' polarisation beyond it. The motion and its forces are only those within the cell. By the forces that set off that motion, the phonons' mean energy is 64 meV, and so the Huang–Rhys factor is 29. That makes the band 0.82 eV wide at half its height in the cold, and 0.89 eV at 300 K. The two states' parabolas cross 2.9 eV up, which is the classical barrier to capture without light. Any error in HSE06's gap passes into these energies. Stiff modes rule the phonons' mean energy, so the Huang–Rhys factor is a lower bound. The hole is taken from its band's edge, though by this method it first traps itself in this crystal, by 1.77 eV, which would lower the zero-phonon line by as much. In our tests in GaN, this method's emission peaks were 0.15 to 0.9 eV too low.", "F₂ is taken as no richer than at 1000 K and 1 bar, and all else is at 0 K. With the Fermi level less than 4.93 eV above the valence-band top its energy is below zero, so it would form until it had pushed the Fermi level back.", "The charge 0 is stable by only 0.04 eV, which is within this method's error, so it may not be stable at all. Only the nearest neighbours are listed, so longer bonds may be left out. HSE06 often makes so wide a gap too narrow, by a few tenths of an eV or, in the widest, by over 2 eV, so levels may lie further from one edge or both than is given, and one just inside the true gap may be missed. The edges' error also passes into the formation energies of charged states, and of those with a shallow or localised carrier."]}, "run_times": {"this_property": ["Our DFT code, r²SCAN single point (8 atoms, 100 k-points): 3 s on 4 vCPUs (AMD EPYC 9R45).", "Our DFT code, HSE06 single point with band energies (8 atoms, 4×4×4 k-mesh, bands at 2 k-points): 14 s on 16 vCPUs (Intel Xeon).", "Our DFT code, r²SCAN single point with band energies (8 atoms, 6×6×6 k-mesh, bands at 4 k-points): 5 s on 4 vCPUs (Intel Xeon).", "Our DFT code, r²SCAN DFPT Γ-point phonons, permittivity and Born charges with their ground state (8 atoms, 100 k-points, further k-points of its own for the field's response): 25 s on 4 vCPUs (AMD EPYC).", "pydefect, finite-size charge corrections, 10 runs: 2 to 3 s each on 4 vCPUs (AMD EPYC), summing to 21 s.", "Our DFT code, r²SCAN single point, 4 runs (64 atoms, 1 k-point): from 15 s to 37 s (spin-polarised) on 4 vCPUs (Intel Xeon), summing to 1.7 min.", "Its runs, timed or not, include those on the perfect crystal, and any on an element, but not those behind its hull of competing phases."]}}